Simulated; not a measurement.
{"formula": "MgHgS2", "space_group": "I-42d", "property": "refractive index and optical absorption", "method": {"name": "r²SCAN by independent particles, moved to HSE06's gap, without excitons, local fields, phonons or spin–orbit coupling", "program": "dft", "known_error": "In our tests on 54 crystals with direct gaps over 1.2 eV, it missed the refractive index measured below the gap by 3% on average, while Abbe numbers were about a quarter too high, and absorption near the edge was often only half the measured."}, "notes": ["The onsets share the error of HSE06's gap. In our tests on 150 semiconductors to which it gave 1 to 4 eV, HSE06 missed the measured gap by 0.3 eV on average, and was up to about 1 eV too narrow in ionic ones.", "The remaining notes are on the crystal's structure and ground state.", "The gap in r²SCAN is typically 20 to 30% too narrow, by our tests."], "values": {"refractive_index_at_long_wavelengths": 2.32, "electronic_permittivity": 5.38, "refractive_index_at_589_nm": 2.53, "birefringence_at_long_wavelengths": 0.016, "birefringence_at_589_nm": 0.007, "abbe_number": null, "onset_of_direct_absorption_at_1_per_μm_eV": 2.32, "onset_above_band_gap_eV": 0.06, "onset_of_direct_absorption_at_10_per_μm_eV": 3.25, "direct_absorption_at_589_nm_per_μm": 0, "efficiency_of_an_ideal_solar_cell_0.5_μm_thick_by_direct_absorption_percent": 15.9}, "structure": {"cell": {"a": 5.772, "c": 11.639}, "sites": [["Mg", "4a", 0, 0, 0], ["Hg", "4b", 0, 0, 0.5], ["S", "8d", 0.2316, 0.25, 0.125]], "relaxed_in": "r²SCAN", "starting_structure": "a calculated one from the Alexandria database"}, "ground_state": {"method": "r²SCAN", "program": "dft", "energy_above_hull_meV_per_atom": 36, "magnetic_order": "none"}, "notes_on_the_results": {"notes": ["Every transition is moved up by 0.56 eV, which makes the least direct gap 2.26 eV, as in HSE06. That is also its band gap.", "The transition across r²SCAN's least direct gap, at Γ, is allowed: its Kane energy 2|p|²/m is 2.18 eV, as a mean over polarisations (0.00 across c and 6.6 along c). Another strong transition lies only 0.06 eV higher, and isn't counted.", "The polarisations' onsets lie close together: their spread, from where one reaches 1 per μm to where all do, is 0.06 eV.", "Up to 9 eV, the mean ε₂, smoothed by 0.1 eV, has peaks of 7.2 at 4.1 eV, 7.2 at 6.9 eV, 6.8 at 8.0 eV and 7.7 at 8.7 eV.", "The mean index rises by 0.1926 from 656 to 486 nm, for an Abbe number of 8.0, which doesn't count, since the crystal absorbs at or near those wavelengths.", "Sunlight (AM1.5G) offers 9.6 mA/cm² above the band gap of 2.26 eV, of which a film 500 nm thick on a mirror, with no reflection at its front, absorbs 8.8. With only the radiative loss of a perfect absorber with that gap, a film's efficiency would be 15.9%."]}, "run_times": {"this_property": ["HSE06 single point with band energies (8 atoms, 75 k-points, bands at 3 k-points): 21 s on 16 vCPUs (AMD EPYC).", "r²SCAN single point with independent-particle optics (8 atoms, 5×5×5 k-mesh, 79 bands, k·p interpolation between the k-points): 36 s on 4 vCPUs (AMD EPYC).", "r²SCAN single point with independent-particle optics (8 atoms, 5×5×5 k-mesh, 1 k-point for the optics, 15 empty bands): 11 s on 4 vCPUs (AMD EPYC).", "Together these used 8.7 vCPU-minutes."]}}